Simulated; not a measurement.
{"formula": "RbLiPuBr5", "space_group": "C2/c", "property": "magnetic ground state among collinear orders", "method": {"name": "r²SCAN+U (U = 1 eV on Pu)", "program": "dft", "known_error": "Our tests don't give its error for the magnetic order of a compound of Np or Pu, and it can choose the wrong order, or give one to a crystal that really has none."}, "notes": ["The moments are spins alone, and a site's is that within a sphere whose radius is about 0.4 of its atom's shortest bond.", "The values with spin–orbit coupling rest on a further run, with no atom moved and the spins started along c. All the others leave it out. A small change in an actinide's spin doesn't show that the coupling matters little.", "The moments on plutonium are the spins alone, without the orbital moment, which opposes the spin and is usually as large or larger. The real moments on plutonium, and their order, may be quite different, or they may vanish. With five 5f electrons plutonium's real moment is about 1 μB at most, and with six it is zero, so a larger spin here doesn't mean a larger real moment.", "With spin–orbit coupling a gap in r²SCAN+U is usually too narrow, so it needn't be nearer the real one than the gap without."], "caution": "Some of these results are doubtful; see the notes after them.", "structure": {"cell": {"a": 9.412, "b": 12.807, "c": 10.67, "beta": 112.73}, "sites": [["Rb", "4e", 0, 0.3553, 0.25], ["Li", "4e", 0, 0.6919, 0.25], ["Pu", "4a", 0, 0, 0], ["Br", "4e", 0, 0.0888, 0.25], ["Br", "8f", 0.1147, 0.2017, 0.6127], ["Br", "8f", 0.1896, 0.4287, 0.9331]], "relaxed_in": "r²SCAN+U (U = 1 eV on Pu)", "starting_structure": "a calculated one from the Alexandria database"}, "values": {"magnetic_order": "ferromagnetic", "kind_of_order_is_decided_in_this_method": false, "net_moment_μB_per_formula_unit": 5.0, "magnetisation_T": 0.2, "site_moments_μB": {"Pu": 4.81}, "with_spin_orbit": {"sizes_of_spin_moments_μB": {"Pu": 4.66}, "net_spin_moment_μB_per_formula_unit": 4.86}, "without_it_on_the_same_k_points": {"sizes_of_spin_moments_μB": {"Pu": 4.81}, "net_spin_moment_μB_per_formula_unit": 5.0}, "list_of_orders": [{"order": "parallel spins", "energy_meV_per_magnetic_atom": 0}, {"order": "spins opposed in none of the Pu–Pu pairs at 5.34 Å and all at 7.95 Å", "energy_meV_per_magnetic_atom": 0.1}, {"order": "spins opposed in none of the Pu–Pu pairs at 5.34 Å and half at 7.95 Å", "energy_meV_per_magnetic_atom": 0.1}, {"order": "spins opposed in half of the Pu–Pu pairs at 5.34 Å and all at 7.95 Å", "energy_meV_per_magnetic_atom": 1.1}, {"order": "spins opposed in all of the Pu–Pu pairs at 5.34 Å and none at 7.95 Å", "energy_meV_per_magnetic_atom": 2.1}]}, "ground_state": {"method": "r²SCAN+U", "program": "dft", "energy_above_hull_meV_per_atom": 30}, "notes_on_the_results": {"notes": ["By their coarse meshes of k-points, the list's energies can be several meV off.", "The magnetic order is undecided, since the lowest states are too close to rank with confidence. One of them has opposed spins and no net moment, and the values are for another.", "This is the lowest state found from seven collinear starts. The list's distances and energies, per Pu, are from rougher runs with fewer k-points, on the structure relaxed from parallel spins. With the full k-points, and relaxed only where that promised a gain, the best other state lies within 0.1 meV per Pu of it. In the rougher runs, an opposed order at +2.1 meV per Pu has a gap in r²SCAN+U that is 0.09 eV wider than parallel spins'. The list leaves out further states, from +1.1 up.", "The electrons with a U may settle in several states, and this is the lowest that a search found in this cell."]}}